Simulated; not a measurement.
{"formula": "Ni2IrZn3", "space_group": "P-3m1", "property": "orbital make-up of the electronic states", "method": {"name": "r²SCAN, with Löwdin's projections of the states", "program": "our DFT code", "known_error": "In our tests on 61 crystals, our DFT code and VASP agreed within 0.05 eV on a centre and 1 point on a share nine times in ten, but another choice of orbitals often changes a share by 10 to 60% of itself, and typically moves a centre by 0.1 eV, or by 0.3 for an early metal's d and 0.7 for a metal's p."}, "notes": ["Our DFT code projects the states on free atoms' orbitals, made orthogonal by Löwdin's method, and our own script averages over energy, so counts and shares are approximate.", "A shell's centre is the mean energy of the middle 80% of its filled states, over all its element's atoms, and its marks are the means around their 10% and 90% points. Its count includes its share of the bonds, so a formally empty shell has one too.", "In our tests against measurement (in arXiv:1505.05245 and arXiv:2007.11150), r²SCAN put the d states of Zn and Cd 1.6 to 3.2 eV too high.", "Energies are from the Fermi level, and states are counted down to −12 eV, or −17 for Zn 3d. A shell may have gaps between its marks, so its centre is a mean and needn't be a level. Weight in a distant band can pull a mark far out, and the centre too.", "Densities of states are of both spins, and are converged to about 5%, except beside narrow peaks and in dips. Those at the Fermi level are averaged over about 0.1 eV, so beside a steep edge they take in its tail.", "The rest of the states lies in shells that aren't named, such as most elements' outer s, or in no orbital, as between the atoms. Most metals' empty p shells aren't projected on, so their neighbours' counts and shares take in part of that weight.", "These states are calculated without spin–orbit coupling, which would split Ir 5d."], "structure": {"cell": {"a": 4.116, "c": 10.083}, "sites": [["Ni", "1a", 0, 0, 0], ["Ni", "1b", 0, 0, 0.5], ["Ni", "2d", "1/3", "2/3", 0.1647], ["Ir", "2d", "1/3", "2/3", 0.671], ["Zn", "2c", 0, 0, 0.2432], ["Zn", "2d", "1/3", "2/3", 0.4177], ["Zn", "2d", "1/3", "2/3", 0.9225]], "relaxed_in": "r²SCAN", "starting_structure": "a calculated one from the Alexandria database"}, "values": {"filled_shells": {"Ni 3d": {"electrons_per_atom": 9.1, "centre_eV": -1.69, "lower_mark_eV": -3.3, "upper_mark_eV": -0.8}, "Ir 5d": {"electrons_per_atom": 8.6, "centre_eV": -2.65, "lower_mark_eV": -5.9, "upper_mark_eV": -0.8}, "Zn 3d": {"electrons_per_atom": 10.0, "centre_eV": -7.27, "lower_mark_eV": -7.8, "upper_mark_eV": -6.4}}, "states_at_the_fermi_level_per_eV_per_atom": 0.21, "mean_states_per_eV_per_atom_in_ranges_from_the_fermi_level": {"−1.5 to 0 eV": 1.28, "−0.3 to 0 eV": 0.33, "0 to 0.3 eV": 0.28, "0 to 1.5 eV": 0.34}, "shares_at_the_fermi_level_percent": {"Ni 3d": 42, "Ir 5d": 20, "Zn 3d": 2, "the rest": 35}, "states_at_the_fermi_level_per_eV_per_atom_of_its_element": {"Ni 3d": 0.26, "Ir 5d": 0.25, "Zn 3d": 0.01}}, "ground_state": {"method": "r²SCAN", "program": "our DFT code", "energy_above_hull_meV_per_atom": 9, "magnetic_order": "none"}, "notes_on_the_results": {"notes": ["Within 1.5 eV of the Fermi level the density of states, per eV and atom and averaged over about 0.1 eV, is highest (2.43) at −1.10 eV. It stays above half of that from −1.98 to −0.78 eV, which reaches beyond those 1.5 eV. Within 1.5 eV of the Fermi level it is lowest (0.20) at +0.05 eV."]}, "run_times": {"this_property": ["Our DFT code, r²SCAN single point with density of states (12 atoms, 400 k-points, 2,268-point k-mesh for the density of states): 22 s on 16 vCPUs (AMD EPYC)."]}}